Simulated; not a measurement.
{"formula": "SrMg2Sn4", "space_group": "C2/c", "property": "Bader charges", "method": {"name": "r²SCAN, with Bader's analysis of the density", "program": "our DFT code", "known_error": "In our tests on over 100 crystals, our DFT code's and VASP's mean charges of an element differed by 0.01 e in the median, and by about 0.3 e at most, in perchlorates, where our DFT code's match a calculation with all the electrons."}, "notes": ["Sites are numbered by element in the order of the structure's list, and are given only where an element's atoms differ by 0.05 e or more.", "A Bader charge is not an oxidation state: in a salt it's usually smaller, and in an alloy it also counts how the atoms share the space.", "Our own script averages the atoms' charges, and gives any maximum of the density on a bond between two like atoms of a non-metal or metalloid to those atoms.", "Electrons between the atoms, as in an electride, count as an atom's unless the density has a maximum there.", "The values leave out spin–orbit coupling.", "The remaining notes are on the crystal's structure and ground state.", "r²SCAN puts grey tin, the reference for Sn, about 0.1 eV per atom too far below white tin, the metal (against the real difference in Mehl et al., arXiv:2010.07168). So a metal's formation energy can be about 0.1 eV too high for each Sn atom, as our fit to measured intermetallics also finds, with a wide scatter. That changes its energy above the hull only where elemental Sn is a competing phase."], "structure": {"cell": {"a": 17.158, "b": 6.515, "c": 6.889, "beta": 93.15}, "sites": [["Sr", "4e", 0, 0.212, 0.25], ["Mg", "8f", 0.1969, 0.3731, 0.1783], ["Sn", "8f", 0.086, 0.3007, 0.8012], ["Sn", "8f", 0.1673, 0.0678, 0.498]], "relaxed_in": "r²SCAN", "starting_structure": "a calculated one, made by putting other elements into a structure from the Materials Project or the Crystallography Open Database and relaxing it with the learned potential PET-OMat"}, "values": {"mean_charges_e": {"Sr": 1.35, "Mg": 1.46, "Sn": -1.06}, "charges_of_unlike_sites_e": {"Sn1": -0.94, "Sn2": -1.19}, "mean_basin_volumes_Å3": {"Sr": 21.0, "Mg": 8.5, "Sn": 38.5}}, "ground_state": {"method": "r²SCAN", "program": "our DFT code", "energy_above_hull_meV_per_atom": 90, "magnetic_order": "none"}, "run_times": {"this_property": ["Our DFT code, r²SCAN single point with Bader charges (14 atoms, 240 k-points): 20 s on 16 vCPUs (AMD EPYC)."]}}